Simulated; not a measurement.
{"formula": "Ba4CaPa3O12", "space_group": "Im-3m", "property": "relaxed structure and formation energy", "method": {"name": "r²SCAN", "program": "dft", "known_error": "On compounds of Pa to Cm in our tests, with or without rVV10, it missed over 50 measured formation enthalpies by 0.07 to 0.08 eV per atom and 147 volumes by 2.2% on average. Its competing phases and elements may have used any of our builds. Put on one zero, their energies agreed within 0.13 meV per atom in nine of ten, but about one magnetic run in fifty ended in another state."}, "notes": ["A learned potential took the relaxation's first steps, and DFT finished it. No distortion of lower symmetry was looked for, except any that an order of spins or orbitals brings, so the crystal may be unstable against one.", "The values with spin–orbit coupling rest on a further run, with no atom moved and the spins started along c. All the others leave it out. With Pa to Cm we haven't tested the coupling's effect on the formation energy against measurement, and it can differ much between functionals and between programs.", "The hull is built from a list of measured and predicted phases of these elements, in the same method. Most of those were relaxed by a learned potential and then loosely by DFT, which in a few left the potential's cell as it was.", "In our tests the cohesive energies of Th to Cm missed by up to 1 eV per atom.", "The states at the Fermi level are averaged over about 0.1 eV.", "A label such as O1 counts that element's sites, in the structure's order.", "The formation energy is relative to bcc Ba, fcc Ca, tetragonal Pa and O₂ molecules.", "Our list of phases has no other structure of this formula, so none was compared.", "Few compounds of Pa have been made, so a missing competing phase is likelier than usual.", "Protactinium has no stable isotope, so this crystal is radioactive.", "r²SCAN can give a metal moments that are too large, or that the real one lacks, and can choose the wrong order."], "caution": "Some of these results are doubtful; see the notes after them.", "values": {"formation_energy_eV_per_atom": -3.505, "energy_above_hull_meV_per_atom": 20, "cohesive_energy_eV_per_atom": 6.68, "band_gap_eV": 0.0, "states_at_fermi_level_per_eV_per_atom": 0.66, "unenhanced_sommerfeld_coefficient_mJ_per_K2_per_mol_of_atoms": 1.55, "density_g_per_cm3": 7.0, "volume_Å3_per_atom": 17.48, "magnetic_order": "ferrimagnetic", "kind_of_order_is_decided_in_this_method": false, "net_moment_μB_per_formula_unit": 0.33, "formation_energy_with_spin_orbit_eV_per_atom": -3.519, "band_gap_with_spin_orbit_eV": 0.0, "states_at_fermi_level_with_spin_orbit_per_eV_per_atom": 0.66, "dimensions_of_bonding": 3, "is_polar": false, "nearest_neighbours_Å": {"Pa–O": 2.12, "Ca–O": 2.32, "Ba–O": 3.14}, "neighbours": {"Ba": "12 O at 3.14 Å [BaO₁₂ cuboctahedron]", "Ca": "6 O at 2.32 Å [CaO₆ octahedron]", "Pa": "6 O (2 at 2.12 and 4 at 2.22 Å) [PaO₆ octahedron]", "O1": "2 Pa at 2.22 Å (180° apart) and 4 Ba at 3.14 Å", "O2": "1 Pa at 2.12 Å, 1 Ca at 2.32 Å and 4 Ba at 3.14 Å"}, "shortest_distances_of_other_pairs_Å": {"Ba–Ca": 3.84, "Ba–Pa": 3.84}, "lowest_mixture_of_other_formulas": [{"formula": "Ba5Pa3O12", "space_group": "P-62m", "share_of_atoms": 0.5, "formation_energy_eV_per_atom": -3.497, "structure_is_from": "Alexandria"}, {"formula": "Ba2Pa2O7", "space_group": "Imma", "share_of_atoms": 0.275, "formation_energy_eV_per_atom": -3.695, "structure_is_by_analogy": true}, {"formula": "BaPaO3", "space_group": "Pnma", "share_of_atoms": 0.125, "formation_energy_eV_per_atom": -3.506, "structure_is_by_analogy": true}, {"formula": "CaO", "space_group": "Fm-3m", "share_of_atoms": 0.1, "formation_energy_eV_per_atom": -3.219, "structure_is_from": "the Materials Project"}], "energy_above_that_mixture_meV_per_atom": 20}, "structure": {"cell": {"a": 8.876}, "sites": [["Ba", "8c", 0.25, 0.25, 0.25], ["Ca", "2a", 0, 0, 0], ["Pa", "6b", 0, 0.5, 0.5], ["O", "12d", 0.25, 0, 0.5], ["O", "12e", 0.2615, 0, 0]], "relaxed_in": "r²SCAN", "before_relaxation": {"source": "a calculated one from the Alexandria database", "space_group": "Im-3m", "cell": {"a": 8.942}, "sites": [["Ba", "8c", 0.25, 0.25, 0.25], ["Ca", "2a", 0, 0, 0], ["Pa", "6b", 0, 0.5, 0.5], ["O", "12d", 0.25, 0, 0.5], ["O", "12e", 0.2622, 0, 0]]}}, "notes_on_the_results": {"notes": ["Through its 12 O, Ba shares faces with 6 Ba, 2 Ca and 6 Pa, and corners with 12 Ba. Through its 6 O, Ca shares faces with 8 Ba, and corners with 6 Pa. Through its 6 O, Pa shares faces with 8 Ba, and corners with 2 Ca and 4 Pa (Pa–O–Pa 180°).", "The magnetic order is undecided, since the lowest states are too close to rank with confidence.", "Its Fermi level lies less than 0.1 eV above a gap of about 3.6 eV, with 1 electron between them for every 20 atoms, and about 0.2 eV below a gap of about 0.4 eV, with 2 holes between them for every 20 atoms. A functional without exact exchange, or a high symmetry, can spread out a carrier that the real crystal traps. r²SCAN puts the filled 5f levels of protactinium too high and the empty ones too low, which can close a gap, and then makes its magnetic order unreliable. Such salts are usually insulators, so the real crystal may well have a gap."]}, "run_times": {"relaxation_and_ground_state": ["The learned potential PET-MAD, first guess at the structure, which DFT may not use (20 atoms): 22 s on 4 vCPUs (AMD EPYC).", "r²SCAN single point, 10 runs (20 atoms): from 23 s (5×5×5 k-mesh, light settings) to 49 s (4×4×4 k-mesh, spin-polarised, light settings) on 4 vCPUs (Intel Xeon), summing to 5.7 min.", "r²SCAN single point, 11 runs (spin-polarised): from 7 s (20 atoms, 5×5×5 k-mesh, light settings) to 48 s (20 atoms, 7×7×7 k-mesh) on 16 vCPUs, summing to 3.6 min.", "r²SCAN relaxation (20 atoms, 5×5×5 k-mesh, spin-polarised, 5 steps): 19 s on 16 vCPUs (Intel Xeon).", "r²SCAN single point with band energies, 3 runs (20 atoms, 7×7×7 k-mesh, spin-polarised): from 25 s (bands at 33 k-points) to 50 s (bands at 99 k-points) on 16 vCPUs, summing to 1.8 min.", "r²SCAN single point with density of states (20 atoms, 4×4×4 k-mesh, 8×8×8 k-mesh for the density of states, spin-polarised): 42 s on 16 vCPUs (Intel Xeon).", "r²SCAN+SOC single point with density of states (20 atoms, 4×4×4 k-mesh, 8×8×8 k-mesh for the density of states): 58 s on 16 vCPUs (Intel Xeon).", "Together these used 2.4 vCPU-hours."]}}